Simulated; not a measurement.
{"formula": "LiPb2SbS4", "space_group": "Imma", "property": "Mössbauer parameters", "of": {"nucleus": "121Sb"}, "method": {"name": "r²SCAN", "program": "dft", "known_error": "In our tests its isomer shifts missed 16 measured ones by 0.5 mm/s on average, and its quadrupole couplings missed 83 measured ones of various elements, three of them Sb's, by 10% in the median."}, "notes": ["The parameters are for atoms at rest. Velocities are for the γ ray of 37.13 keV. The coupling is eQVzz, for the ground level's tabulated quadrupole moment Q of −543 mb (Stone, IAEA, INDC(NDS)-0833, 2021).", "The isomer shift is against InSb, from the density at the nucleus by a straight line that is fitted to the measured shifts of 16 sites. In our tests that line put InSb itself at +0.47 mm/s, and not at zero. How well it ranks similar crystals hasn't been tested.", "Spin–orbit coupling is left out, which can move the gradients at and beside Pb and Sb. In our tests it moved some heavy elements' by next to nothing, and Bi's in Bi₂Se₃ by over half.", "The remaining notes are on the crystal's structure and ground state.", "The ground state's two gaps alone don't show whether spin–orbit coupling has inverted the bands."], "caution": "The crystal's structure or ground state is in some doubt; see the notes after the results.", "values": {"sites": {"Sb": {"isomer_shift_mm_per_s": -8.03, "quadrupole_coupling_mm_per_s": 3.42, "Vzz_1e21_V_per_m2": -7.8, "asymmetry": 0.03, "Vzz_axis": "towards a neighbouring S"}}}, "structure": {"cell": {"a": 8.072, "b": 8.182, "c": 11.323}, "sites": [["Li", "4a", 0, 0, 0], ["Pb", "4b", 0, 0, 0.5], ["Pb", "4c", 0.25, 0.25, 0.25], ["Sb", "4d", 0.25, 0.25, 0.75], ["S", "8h", 0, 0.0153, 0.7617], ["S", "8i", 0.2359, 0.25, 0.9915]], "relaxed_in": "r²SCAN", "starting_structure": "a calculated one from the Alexandria database"}, "ground_state": {"method": "r²SCAN", "program": "dft", "energy_above_hull_meV_per_atom": 59, "magnetic_order": "none"}, "notes_on_the_results": {"notes": ["By Löwdin's projections, Sb's valence shell holds 1.91 s and 2.27 p electrons, of which the p orbital along the axis of Vzz holds 0.79 electrons, and the two across it 0.74 each on average. These counts move charge from anions to cations, so they compare only between sites with like neighbours, and to about 0.03 electron. In our tests an imbalance of under 0.2 electron followed the gradient poorly. In a few test crystals an s electron was worth about −19 mm/s of shift, and a p electron +1.", "The remaining notes are on the crystal's structure and ground state.", "The ground state's bands, in r²SCAN, touch or overlap only slightly, and that functional can close a real gap."]}, "run_times": {"this_property": ["r²SCAN single point with electric field gradients, 2 runs (16 atoms): 17 s (6×6×6 k-mesh) and 23 s (8×8×8 k-mesh) on 16 vCPUs (Intel Xeon).", "r²SCAN single point (16 atoms, 6×6×6 k-mesh): 18 s on 16 vCPUs (Intel Xeon).", "Together these used 15 vCPU-minutes."]}}